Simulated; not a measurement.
{"formula": "RhIr3ZnB3", "space_group": "Pmmm", "property": "electric field gradients and quadrupole couplings", "method": {"name": "r²SCAN", "program": "dft", "known_error": "In our tests on 74 crystals, 83 quadrupole couplings of various elements lay typically 10% from the measured ones, and within 25% four times in five, though small ones can be far off."}, "notes": ["Spin–orbit coupling is left out, which can move the gradients at and beside Ir. In our tests it moved some heavy elements' by next to nothing, and Bi's in Bi₂Se₃ by over half."], "caution": "Some of these results are doubtful; see the notes after them.", "structure": {"cell": {"a": 2.793, "b": 2.831, "c": 23.05}, "sites": [["Rh", "2q", 0, 0, 0.42], ["Ir", "2r", 0, 0.5, 0.3104], ["Ir", "2s", 0.5, 0, 0.0848], ["Ir", "2t", 0.5, 0.5, 0.1986], ["Zn", "1e", 0, 0.5, 0], ["Zn", "1h", 0.5, 0.5, 0.5], ["B", "2q", 0, 0, 0.2423], ["B", "2r", 0, 0.5, 0.1228], ["B", "2t", 0.5, 0.5, 0.3795]], "relaxed_in": "r²SCAN", "starting_structure": "a calculated one, made by putting other elements into a structure from the Materials Project or the Crystallography Open Database and relaxing it with the learned potential PET-OMat"}, "values": {"sites": null}, "ground_state": {"method": "r²SCAN", "program": "dft", "energy_above_hull_meV_per_atom": 11, "magnetic_order": "none"}, "notes_on_the_results": {"notes": ["The gradients are for atoms at rest. Vzz is the tensor's principal value of largest size, in 10²¹ V/m², and η its asymmetry. C_Q is the size of eQVzz/h, for ¹⁹¹Ir, which has spin 3/2 and Q = +816 mb (Stone, IAEA, INDC(NDS)-0833, 2021). A site's number counts its element's sites in the structure's order. None is given as a value, since a gradient at Ir didn't settle.", "At Ir1, Vzz = ±2.50 and η = 0.98, so ¹⁹¹Ir has C_Q = 49.4 MHz and its NQR line at 28.4 MHz. A coarser mesh of k-points changes it by 22%.", "At Ir2, Vzz = +14.5 along c and η = 0.51, so ¹⁹¹Ir has C_Q = 286 MHz and its NQR line at 149 MHz.", "The gradient at Ir3 didn't settle, since its Vzz of about −0.56 changes by 0.16 on a coarser mesh of k-points.", "By Löwdin's projections, Ir1's d orbitals hold 7.85 electrons, and dxy + dx²−y² − (dxz + dyz)/2 − dz² is −0.09, with z along the axis of Vzz; Ir2's d orbitals hold 8.01 electrons, and dxy + dx²−y² − (dxz + dyz)/2 − dz² is −0.37, with z along the axis of Vzz. These counts move charge from anions to cations, so they compare only between sites with like neighbours, and to about 0.03 electron. A positive imbalance makes Vzz more positive, but uneven p orbitals, which aren't counted, often outweigh it.", "Vzz at other sites: Rh −1.93, Zn1 −2.51, Zn2 −1.78, B1 +0.95, B2 −0.26, B3 +0.73.", "At another element's site that isn't called unsure, a coarser mesh of k-points may change the gradient by up to a quarter, or by 0.04 × 10²¹ V/m² where it is small."]}, "run_times": {"this_property": ["r²SCAN single point with electric field gradients, 2 runs (16 atoms, 800 eV cutoff): 35 s (540 k-points) and 67 s (1,020 k-points) on 16 vCPUs (AMD EPYC).", "r²SCAN single point (16 atoms, 540 k-points): 14 s on 16 vCPUs (AMD EPYC).", "Together these used 31 vCPU-minutes."]}}